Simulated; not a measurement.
{"formula": "Cu3POSe3", "space_group": "Cm", "property": "doping limits", "method": {"name": "r²SCAN supercells of the charged native defects, at one k-point, corrected for their size, and set against HSE06's band edges", "program": "VASP 6.6.1, with our DFT code for the band edges and the permittivity, and pydefect 0.10.1 for the correction", "known_error": "Where two crystals' limits differed by 0.75 eV or more, the one with the lower value had reached the higher measured carrier density in 26 of 26 p-type pairs, mostly against three oxides, and 36 of 47 n-type ones, and in wide gaps the limits can be too hopeful by 0.7 eV or more."}, "notes": ["The limits are from vacancies of Cu, P, O and Se; the vacancy of a whole PSe₃O ion; interstitial Cu, P, O and Se; the antisites O on Cu, O on P, Se on Cu, Se on P, Cu on O, Cu on Se, P on O, P on Cu, Cu on P and P on Se. Net charges are in brackets, with any spin. With its electrons paired, each is taken at its usual charges, or, if it has none, at growing charges of both signs, up to one that is too great for it, and beyond 4 only as far as its ions' full charges lead. Unpaired electrons are tried where one of those states has a level for them. A listed state needn't be the defect's stable one anywhere in the gap, and at a high charge may include carriers that the host traps beside it. No molecular ion was calculated as an interstitial. The supercell has 48 atoms, and its images lie 9.9 Å apart. There, at one mean-value k-point, away from Γ, VASP relaxed 127 defect structures with PBEsol, and then, with r²SCAN, each defect's best at each charge that it held. A relaxation stops, often at its first step in the second functional, once it is predicted to gain under 4 meV more in the first or 8 meV in the second, and that gain is counted. One that runs out of steps may have up to 50 meV left. The size correction (after Kumagai and Oba) uses a static permittivity of 9.6 to 15.2 by axis.", "A limit is the Fermi level at which the first of these native defects costs nothing, and says nothing of whether a dopant dissolves or is shallow.", "The remaining notes are on the crystal's structure and ground state.", "r²SCAN binds monovalent Cu in oxides too weakly against divalent Cu and the metal, by about 0.1 eV for each Cu atom in our test against measurement. So it makes Cu₂O unstable against CuO and Cu, though the real one is stable.", "r²SCAN puts Cu's and Ag's filled d levels too high, so such a compound's gap is typically 0.6 to 1.1 eV too narrow, and can close."], "caution": "Some of these results are doubtful; see the notes after them.", "values": {"host_band_gap_eV": 1.27, "p_type_limit_above_valence_band_eV": -0.75, "n_type_limit_below_conduction_band_eV": 1.18, "growth_for_these_limits": "the only one that competing phases leave"}, "structure": {"cell": {"a": 8.215, "b": 7.454, "c": 6.353, "beta": 129.07}, "sites": [["Cu", "2a", 0, 0, 0], ["Cu", "4b", 0.1694, 0.282, 0.5932], ["P", "2a", 0.6441, 0, 0.1264], ["O", "2a", 0.5835, 0, 0.31], ["Se", "2a", 0.9981, 0, 0.364], ["Se", "4b", 0.0346, 0.264, 0.8372]], "relaxed_in": "r²SCAN", "starting_structure": "a calculated one from the Open Quantum Materials Database"}, "ground_state": {"method": "r²SCAN", "program": "our DFT code", "energy_above_hull_meV_per_atom": 122, "magnetic_order": "none"}, "notes_on_the_results": {"notes": ["Aligned by the mean electrostatic potential, HSE06's valence-band top lies 0.58 eV below r²SCAN's, and its conduction-band bottom 0.20 eV above r²SCAN's, whose gap is 0.49 eV with the supercell's settings. The chemical potentials are bounded by the crystal's competing phases, calculated in our DFT code with r²SCAN at 0 K, and by O₂ at 1000 K and 1 bar, with free energies from CODATA and the NIST-JANAF tables. Any lower form of its own formula is ignored. These energies put the crystal 122 meV per atom above its competing phases of other formulas, so it is taken as level with them, which narrows the chemical potentials' range or fixes them. No growth is in equilibrium with so unstable a crystal. Its own atoms' chemical potentials are on average 0.12 eV higher than those that are used, and one element's may be many times that, which could shift a limit either way.", "p-type limit: −0.75 eV, counted from the valence-band top into the gap, and so inside the band. Only with the Fermi level there would Cu on O (+) cost nothing. This is with chemical potentials, counted from the elements at 0 K, of −0.15 eV for Cu, −0.18 eV for P, −2.89 eV for O and −0.25 eV for Se, in equilibrium with solid CuP₂ from the Materials Project, solid CuSe from our own calculations, solid P₂O₅ from the Materials Project and solid Cu₃PSe₄ from the Materials Project. The limit depends on how stable solid CuSe really is, for which only a predicted structure was used.", "In that growth, with the Fermi level at the valence-band top, the formation energies, in the order in which the donors would pin it, are 0.75 eV for Cu on O (+), 0.77 eV for interstitial Cu (+), 0.87 eV for P on O (+), 1.03 eV for interstitial P (+), 3.69 eV for interstitial P (3+), 2.76 eV for interstitial P (2+, spin 1/2), 2.96 eV for P on Cu (2+), 1.54 eV for Se on Cu (+), 1.77 eV for Cu on Se (+), 1.90 eV for P on Cu (+, spin 1/2), 3.88 eV for Se on P (+), 3.89 eV for O on Cu (+) and 7.76 eV for O on P (+). Where a defect costs more at a greater charge, by these energies it never takes that charge with the Fermi level in the gap. For the PSe₃O vacancy (3+) there is only a rough estimate from PBEsol, by which it would pin the Fermi level later. Cu on O (+) has 1 P at 2.29 Å, 3 Cu at 2.49 to 2.54 Å and 1 Se at 2.58 Å, where O had 1 P at 1.53 Å and 2 Cu at 2.19 Å, and lies 1.6 Å off the site.", "n-type limit: 1.18 eV, counted from the conduction-band bottom into the gap. With the Fermi level there, the Cu vacancy (−) costs nothing. This is in the same growth. The limit depends on how stable solid CuSe really is, for which only a predicted structure was used.", "In that growth, with the Fermi level at the conduction-band bottom, the formation energies, in the order in which the acceptors would pin it, are −1.18 eV for the Cu vacancy (−), −0.95 eV for P on O (−), −0.46 eV for P on Se (−), −0.63 eV for P on O (2−, spin 1/2), −0.63 eV for P on O (3−), 0.29 eV for Cu on P (3−, spin 1/2), 0.32 eV for the Se vacancy (2−), 0.64 eV for Cu on P (4−), 1.33 eV for interstitial Se (2−, spin 1), 2.70 eV for O on Cu (3−), 1.91 eV for interstitial O (2−), 1.12 eV for Cu on O (−), 4.54 eV for O on P (4−, spin 1/2), 2.54 eV for O on Cu (2−, spin 1/2), 3.88 eV for O on P (3−), 1.41 eV for interstitial Se (−, spin 1/2), 1.71 eV for Cu on Se (−), 1.90 eV for the Se vacancy (−, spin 1/2), 1.90 eV for O on Cu (−), 3.84 eV for O on P (2−, spin 1/2), 1.94 eV for interstitial O (−, spin 1/2) and 4.39 eV for O on P (−). Where a defect costs more at a greater charge, by these energies it never takes that charge with the Fermi level in the gap. For a lower form of the Se vacancy (2−), the P vacancy (5−), interstitial Se (3−), a lower form of O on Cu (3−), O on P (5−), O on P (7−), Cu on O (3−), a lower form of Cu on Se (−), Cu on Se (3−) and Cu on Se (2−) there is only a rough estimate from PBEsol, by which each would pin the Fermi level later. Around the Cu vacancy (−), its nearest O (at first 2.19 Å away) moves about 0.2 Å outwards, and its 3 nearest Se (at first 2.38 to 2.44 Å away) move about 0.1 Å inwards.", "The O vacancy (2+), the O vacancy (+), the Se vacancy (2+), the Se vacancy (+), interstitial P (5+), interstitial P (4+), O on Cu (3+), O on Cu (2+), O on P (3+), O on P (2+), Se on Cu (3+), Se on Cu (2+), Cu on O (3+), Cu on O (2+), Cu on Se (3+), Cu on Se (2+), P on O (3+), P on O (2+), P on Cu (4+) and P on Cu (3+) are left out, since each doesn't hold that charge here, and takes electrons from the valence band or from distant atoms. Whether a defect holds a charge was tested only in PBEsol or r²SCAN, so a state that is left out might be held with the Fermi level between r²SCAN's band edge and HSE06's. The p-type limit lies beyond r²SCAN's own band edge, so such a state could pin the Fermi level sooner. A hole or an electron in a wide orbital that is made of a band's own states is taken to move with that band's edge from r²SCAN to HSE06. The formation energies above include that change, which is 1.15 eV for interstitial P (3+), 0.58 eV for interstitial P (2+, spin 1/2), 1.15 eV for O on Cu (+), 1.15 eV for O on P (+), 1.15 eV for Se on P (+), 1.15 eV for P on O (+), 1.15 eV for P on Cu (2+) and 0.20 eV for the Se vacancy (−, spin 1/2). Far inside a band, a charge state that wasn't calculated can form first. So may one that the defect doesn't hold at the band's edge. Such a limit can therefore be too hopeful, by up to about 1 eV."]}, "run_times": {"this_property": ["Our DFT code, r²SCAN single point (8 atoms, 60 k-points): 7 s on 4 vCPUs (Intel Xeon 6975P-C).", "Our DFT code, HSE06 single point with band energies (8 atoms, 5×5×5 k-mesh, bands at 2 k-points): 2.2 min on 16 vCPUs (AMD EPYC).", "Our DFT code, r²SCAN single point with band energies (8 atoms, 128 k-points, bands at 4 k-points): 18 s on 4 vCPUs (Intel Xeon 6975P-C).", "Our DFT code, r²SCAN DFPT Γ-point phonons, permittivity and Born charges with their ground state (8 atoms, 252 k-points, further k-points of its own for the field's response): 2.5 min on 16 vCPUs (AMD EPYC).", "pydefect, finite-size charge corrections, 165 runs: 2 to 4 s each on 4 vCPUs, summing to 6.3 min.", "Its runs, timed or not, include those on the perfect crystal, and any on an element, but not those behind its hull of competing phases."]}}